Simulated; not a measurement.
{"formula": "HoOsB4", "space_group": "Pbam", "property": "relaxed structure and formation energy", "method": {"name": "r²SCAN", "program": "our DFT code", "known_error": "On compounds of trivalent lanthanides with 4f in the core in our tests, it missed measured volumes by 1.5% and five formation enthalpies by 0.1 eV per atom on average. Its competing phases and elements may have used one too. Put on one zero, their energies agreed within 0.13 meV per atom in nine of ten, but about one magnetic run in fifty ended in another state."}, "notes": ["A learned potential took the relaxation's first steps, and DFT finished it. No distortion of lower symmetry was looked for, except any that an order of spins or orbitals brings, so the crystal may be unstable against one.", "The values with spin–orbit coupling rest on a further run, with no atom moved. All the others leave it out. The coupling's change in the states at the Fermi level is from a coarse mesh of k-points, which in our tests left it up to 0.06 per eV per atom off.", "The hull is built from a list of measured and predicted phases of these elements, in the same method. Most of those were relaxed by a learned potential and then loosely by DFT, which in a few left the potential's cell as it was.", "The states at the Fermi level are averaged over about 0.1 eV.", "A label such as B1 counts that element's sites, in the structure's order.", "The formation energy is relative to hcp Ho (taken without spin, though weak 5d moments would lower it by about 20 meV per atom), hcp Os and α-rhombohedral B.", "Our list of phases has no other structure of this formula, so none was compared.", "Ho is calculated as trivalent, with its 4f electrons held in the core, so their moment and levels are left out. Its PAW file is pslibrary's, regenerated with an added f projector that was set by agreement with VASP.", "Holding 4f in the core leaves false steps in formation energy from one lanthanide to the next. The energy above the hull mostly cancels these steps. A frozen 4f shell overstates the lanthanides' contraction. In our r²SCAN tests against measured cells, insulators' volumes were typically 2% too large with Pr or Nd and 1 to 2% too small with Dy to Tm, against 0.5% too large with Y, La or Lu.", "Its values with spin–orbit coupling are our DFT code's without it, plus the changes that VASP finds in r²SCAN, since our DFT code can't add it with our PAW files that hold 4f electrons in the core."], "structure": {"cell": {"a": 5.937, "b": 11.486, "c": 3.554}, "sites": [["Ho", "4g", 0.1283, 0.1501, 0], ["Os", "4g", 0.1412, 0.4064, 0], ["B", "4h", 0.0247, 0.6914, 0.5], ["B", "4h", 0.1125, 0.5468, 0.5], ["B", "4h", 0.1363, 0.9701, 0.5], ["B", "4h", 0.2105, 0.8143, 0.5]], "relaxed_in": "r²SCAN", "before_relaxation": {"source": "a calculated one from the Materials Project", "space_group": "Pbam", "cell": {"a": 5.962, "b": 11.53, "c": 3.564}, "sites": [["Ho", "4g", 0.1281, 0.1503, 0], ["Os", "4g", 0.1413, 0.4065, 0], ["B", "4h", 0.0253, 0.6915, 0.5], ["B", "4h", 0.1128, 0.5468, 0.5], ["B", "4h", 0.136, 0.97, 0.5], ["B", "4h", 0.2109, 0.8141, 0.5]]}}, "values": {"formation_energy_eV_per_atom": -0.659, "energy_above_hull_meV_per_atom": 0, "band_gap_eV": 0.0, "states_at_fermi_level_per_eV_per_atom": 0.13, "unenhanced_sommerfeld_coefficient_mJ_per_K2_per_mol_of_atoms": 0.32, "density_g_per_cm3": 10.92, "volume_Å3_per_atom": 10.1, "magnetic_order_without_4f_moments": "none", "formation_energy_with_spin_orbit_eV_per_atom": -0.654, "band_gap_with_spin_orbit_eV": 0.0, "states_at_fermi_level_with_spin_orbit_per_eV_per_atom": 0.14, "dimensions_of_bonding": 3, "is_polar": false, "nearest_neighbours_Å": {"B–B": 1.72, "Os–B": 2.25, "Ho–B": 2.63}, "neighbours": {"Ho": "14 B at 2.63 to 2.76 Å, 4 Os at 2.94 to 3.12 Å and 2 Ho at 3.55 Å", "Os": "10 B at 2.25 to 2.41 Å, 1 Os at 2.73 Å and 4 Ho at 2.94 to 3.12 Å", "B1": "3 B (1 at 1.74, 1 at 1.79 and 1 at 1.87 Å), 2 Os at 2.32 Å and 4 Ho (2 at 2.70 and 2 at 2.76 Å)", "B2": "3 B (1 at 1.72, 1 at 1.73 and 1 at 1.74 Å), 4 Os (2 at 2.39 and 2 at 2.41 Å) and 2 Ho at 2.63 Å", "B3": "3 B (1 at 1.73, 1 at 1.76 and 1 at 1.84 Å), 2 Os at 2.33 Å and 4 Ho (2 at 2.73 and 2 at 2.74 Å)", "B4": "3 B (1 at 1.79, 1 at 1.84 and 1 at 1.87 Å), 2 Os at 2.25 Å and 4 Ho (2 at 2.72 and 2 at 2.76 Å)"}, "lowest_mixture_of_other_formulas": [{"formula": "Ho2OsB6", "space_group": "Pbam", "share_of_atoms": 0.643, "formation_energy_eV_per_atom": -0.757, "structure_is_from": "the Materials Project"}, {"formula": "Os2B3", "space_group": "P6_3/mmc", "share_of_atoms": 0.238, "formation_energy_eV_per_atom": -0.274, "structure_is_from": "the Materials Project"}, {"formula": "HoB4", "space_group": "P4/mbm", "share_of_atoms": 0.119, "formation_energy_eV_per_atom": -0.671, "structure_is_from": "the Materials Project"}], "energy_above_that_mixture_meV_per_atom": -28}, "notes_on_the_results": {"notes": ["The relaxed crystal is itself among the listed phases, one from the Materials Project, and the Materials Project or the COD lists a sample in its space group.", "No lower state came from starting with parallel spins."]}, "run_times": {"relaxation_and_ground_state": ["The learned potential PET-OMat, first guess at the structure, which DFT may not use (24 atoms): 10 s on 4 vCPUs (AMD EPYC).", "Our DFT code, r²SCAN single point, 2 runs (24 atoms): 14 s (150 k-points, light settings) and 25 s (48 k-points, spin-polarised) on 4 vCPUs (AMD EPYC).", "Our DFT code, r²SCAN single point, 3 runs (24 atoms): from 9 s (150 k-points, spin-polarised, light settings) to 11 s (360 k-points) on 16 vCPUs (AMD EPYC), summing to 29 s.", "Our DFT code, r²SCAN relaxation (24 atoms, 160 k-points, 6 steps): 16 s on 16 vCPUs (AMD EPYC).", "Our DFT code, r²SCAN single point with band energies (24 atoms, 210 k-points, bands at 179 k-points): 17 s on 16 vCPUs (AMD EPYC)."]}}